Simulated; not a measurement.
{"formula": "PdAsSe3", "space_group": "P2_1/m", "property": "electric field gradients and quadrupole couplings", "method": {"name": "r²SCAN+rVV10", "program": "dft", "known_error": "In our tests on 74 crystals, 83 quadrupole couplings of various elements lay typically 10% from the measured ones, and within 25% four times in five, though small ones can be far off."}, "notes": ["The gradients are for atoms at rest. Vzz is the tensor's principal value of largest size. A coupling is the size of eQVzz/h, for the isotope's tabulated quadrupole moment Q (Stone, IAEA, INDC(NDS)-0833, 2021). A site's number counts its element's sites in the structure's order."], "caution": "Some of these results are doubtful; see the notes after them.", "values": {"sites": {"Pd": {"Vzz_1e21_V_per_m2": null}, "As": {"Vzz_1e21_V_per_m2": -6.24, "asymmetry": 0.12, "Vzz_axis": "at 23° to its shortest bond (to Se)", "isotope": "75As", "quadrupole_coupling_size_MHz": 46.9, "highest_NQR_line_MHz": 23.5}, "Se1": {"Vzz_1e21_V_per_m2": 18.8, "asymmetry": 0.25}, "Se2": {"Vzz_1e21_V_per_m2": -15.7, "asymmetry": 0.24}, "Se3": {"Vzz_1e21_V_per_m2": 6.17, "asymmetry": 0.33}}}, "structure": {"cell": {"a": 6.365, "b": 3.724, "c": 9.075, "beta": 90.53}, "sites": [["Pd", "2e", 0.0835, 0.25, 0.3217], ["As", "2e", 0.411, 0.25, 0.6976], ["Se", "2e", 0.0867, 0.25, 0.8344], ["Se", "2e", 0.4041, 0.25, 0.158], ["Se", "2e", 0.7816, 0.25, 0.501]], "relaxed_in": "r²SCAN+rVV10", "starting_structure": "a calculated one from the Alexandria database"}, "ground_state": {"method": "r²SCAN+rVV10", "program": "dft", "energy_above_hull_meV_per_atom": 70, "magnetic_order": "none"}, "notes_on_the_results": {"notes": ["In 10²¹ V/m², Vzz comes out as +3.0 (asymmetry 0.45) at Pd. That isn't given as a value, since it's what is left of large parts that cancel, on which our codes have disagreed.", "By Löwdin's projections, As's p orbital along the axis of Vzz holds 0.99 electrons, and the two across it 0.94 each on average. These counts move charge from anions to cations, so they compare only between sites with like neighbours, and to about 0.03 electron. In our tests an imbalance of under 0.2 electron followed the gradient poorly.", "At Se1, Se2 and Se3, a coarser mesh of k-points may change the gradient by up to a quarter, or by 0.04 × 10²¹ V/m² where it is small."]}, "run_times": {"this_property": ["r²SCAN+rVV10 single point with electric field gradients, 2 runs (10 atoms): 32 s (840 k-points) and 36 s (1,890 k-points) on 16 vCPUs.", "r²SCAN+rVV10 single point (10 atoms, 440 k-points): 37 s on 16 vCPUs (Intel Xeon).", "Together these used 28 vCPU-minutes."]}}